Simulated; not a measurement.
{"formula": "ScP3O9", "space_group": "Cc", "property": "surface energy and band edges", "of": {"face": "(3 1 -1)", "terminations": ["O (out of 4 O), with O (out of PO) at 0.55 Å, P at 1.41 Å, PO3 (out of PO4) at 1.63 Å and O at 1.93 Å beneath it as cut", "O (out of PO4), with 2 O at 0.91 Å, P (out of PO) at 1.13 Å, O at 1.41 Å, P at 1.50 Å, 3 O (out of 4 O) at 1.77 Å and P at 2.20 Å beneath it as cut"]}, "method": {"name": "r²SCAN on a slab", "program": "dft"}, "notes": ["The cut isn't flat, but goes round some atoms.", "The cut breaks 6.4 Sc–O (2.07 to 2.11 Å) and 1.1 P–O (1.60 Å) bonds per nm², for the two new faces together.", "The slab's two sides differ, so its energy and stress are their means, and any pair of numbers is in the order of the terminations.", "The slab is bare and stoichiometric. A learned potential (PET-OMat) chose its cut.", "The remaining notes are on the crystal's structure and ground state.", "The gap in r²SCAN is typically 20 to 30% too narrow, by our tests."], "caution": "Some of these results are doubtful; see the notes after them.", "structure": {"cell": {"a": 13.619, "b": 6.569, "c": 9.718, "beta": 127.13}, "sites": [["Sc", "4a", 0, 0.2358, 0], ["P", "4a", 0.1439, 0.1044, 0.829], ["P", "4a", 0.2417, 0.4329, 0.7285], ["P", "4a", 0.3543, 0.0851, 0.6691], ["O", "4a", 0.0397, 0.1228, 0.8393], ["O", "4a", 0.1285, 0.0444, 0.2018], ["O", "4a", 0.1536, 0.4182, 0.0952], ["O", "4a", 0.1709, 0.323, 0.7908], ["O", "4a", 0.2599, 0.2615, 0.6295], ["O", "4a", 0.2692, 0.067, 0.0145], ["O", "4a", 0.3621, 0.4905, 0.3824], ["O", "4a", 0.3974, 0.0217, 0.3318], ["O", "4a", 0.4488, 0.1678, 0.653]], "relaxed_in": "r²SCAN", "starting_structure": "a calculated one from the Materials Cloud three-dimensional crystals database, as copied in the data set Massive Atomic Diversity", "slab": {"atoms": 130, "thickness_A": 18.5, "surface_cell": {"a": 8.47, "b": 11.73, "gamma": 109.3}}}, "values": {"mean_surface_energy_J_per_m2": null, "ionisation_energy_eV": null, "electron_affinity_eV": null}, "ground_state": {"method": "r²SCAN", "program": "dft", "energy_above_hull_meV_per_atom": 8, "magnetic_order": "none"}, "notes_on_the_results": {"notes": ["As cut, the slab has an electric field inside, from a polar cut or from charge that passes between its sides, and it wasn't relaxed. Another termination of this face needn't have one. Such a field tilts a slab's levels, and makes its energy depend on its thickness. So its figures are unreliable, and none is given as a value.", "The remaining notes are on the crystal's structure and ground state.", "The crystal lies 8 meV per atom above another structure of this formula, one from the Materials Project in space group I-43d."], "on_the_method": {"known_error": "None applies, since it gives no value."}}, "run_times": {"this_property": ["The learned potential PET-OMat, first guess at the structure, which DFT may not use (26 atoms): 10 s on 4 vCPUs (AMD EPYC).", "The learned potential PET-OMat, screening and relaxations of candidate slabs, 7 runs: from 2.6 min (at most 128 atoms, 1 face) to 16 min (at most 128 atoms, 12 faces) on 16 vCPUs, summing to 39 min.", "r²SCAN single point, 18 runs: from 22 s (78 atoms, 9 k-points, cell with vacuum) to 12 min (130 atoms, 36 k-points, cell with vacuum) on 16 vCPUs, summing to 65 min.", "r²SCAN single point, 6 runs (26 atoms): from 22 s to 59 s (both of those: 42 k-points) on 4 vCPUs, summing to 3.5 min.", "r²SCAN single point with band energies, 2 runs (26 atoms, bands at 1 k-point): 14 s (18 k-points) and 19 s (30 k-points) on 4 vCPUs (Intel Xeon).", "HSE06 single point with band energies (26 atoms, 18 k-points, bands at 2 k-points): 23 s on 16 vCPUs (AMD EPYC).", "Together these used 28 vCPU-hours.", "These runs were for 6 cuts of its faces together."]}}